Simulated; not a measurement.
{"formula": "Ag2PdPt3S8", "space_group": "P2/m", "property": "electric field gradients and quadrupole couplings", "method": {"name": "r²SCAN", "program": "dft", "known_error": "In our tests on 74 crystals, 83 quadrupole couplings of various elements lay typically 10% from the measured ones, and within 25% four times in five, though small ones can be far off."}, "notes": ["The gradients are for atoms at rest. Vzz is the tensor's principal value of largest size. A coupling is the size of eQVzz/h, for the isotope's tabulated quadrupole moment Q (Stone, IAEA, INDC(NDS)-0833, 2021). A site's number counts its element's sites in the structure's order.", "Spin–orbit coupling is left out, which can move the gradients at and beside Pt. In our tests it moved some heavy elements' by next to nothing, and Bi's in Bi₂Se₃ by over half.", "The remaining notes are on the crystal's structure and ground state.", "r²SCAN puts Cu's and Ag's filled d levels too high, so such a compound's gap is typically 0.6 to 1.1 eV too narrow, and can close."], "caution": "Some of these results are doubtful; see the notes after them.", "values": {"sites": {"Ag": {"Vzz_1e21_V_per_m2": -7.68, "asymmetry": 0.42}, "Pd": {"Vzz_1e21_V_per_m2": null}, "Pt1": {"Vzz_1e21_V_per_m2": null}, "Pt2": {"Vzz_1e21_V_per_m2": null}, "S1": {"Vzz_1e21_V_per_m2": -13.4, "asymmetry": 0.2, "Vzz_axis": "at 86° to its shortest bond (to Pt)", "isotope": "33S", "quadrupole_coupling_size_MHz": 22.5, "highest_NQR_line_MHz": 11.3}, "S2": {"Vzz_1e21_V_per_m2": -4.8, "asymmetry": 0.34, "Vzz_axis": "at 59° to its shortest bond (to Pt)", "isotope": "33S", "quadrupole_coupling_size_MHz": 8.06, "highest_NQR_line_MHz": 4.11}, "S3": {"Vzz_1e21_V_per_m2": -5.99, "asymmetry": 0.63, "Vzz_axis": "at 38° to its shortest bond (to Pt)", "isotope": "33S", "quadrupole_coupling_size_MHz": 10.1, "highest_NQR_line_MHz": 5.35}}}, "structure": {"cell": {"a": 6.282, "b": 7.164, "c": 6.8, "beta": 117.36}, "sites": [["Ag", "2m", 0.2218, 0, 0.4051], ["Pd", "1b", 0, 0.5, 0], ["Pt", "1h", 0.5, 0.5, 0.5], ["Pt", "2j", 0.5, 0.2548, 0], ["S", "2m", 0.2536, 0, 0.7861], ["S", "2n", 0.2315, 0.5, 0.7943], ["S", "4o", 0.3005, 0.2793, 0.2251]], "relaxed_in": "r²SCAN", "starting_structure": "a calculated one, made by putting other elements into a structure from the Materials Project or the Crystallography Open Database and relaxing it with the learned potential PET-OMat"}, "ground_state": {"method": "r²SCAN", "program": "dft", "energy_above_hull_meV_per_atom": 19, "magnetic_order": "none"}, "notes_on_the_results": {"notes": ["In 10²¹ V/m², Vzz comes out as −3.8 (asymmetry 0.27) at Pd, +21.1 (asymmetry 0.21) at Pt1 and −4.9 (asymmetry 0.98) at Pt2. That isn't given as a value, since it's what is left of large parts that cancel, on which our codes have disagreed.", "By Löwdin's projections, S1's p orbital along the axis of Vzz holds 1.77 electrons, and the two across it 1.44 each on average; S2's p orbital along the axis of Vzz holds 1.55 electrons, and the two across it 1.43 each on average; S3's p orbital along the axis of Vzz holds 1.59 electrons, and the two across it 1.45 each on average. These counts move charge from anions to cations, so they compare only between sites with like neighbours, and to about 0.03 electron. In our tests such counts followed large changes of a gradient, but not always those of about 10%.", "Where the asymmetry is near 1, Vzz's sign and axis say little."]}, "run_times": {"this_property": ["r²SCAN single point with electric field gradients (14 atoms, 144 k-points): 34 s on 4 vCPUs (AMD EPYC).", "r²SCAN single point (14 atoms, 144 k-points): 47 s on 4 vCPUs (AMD EPYC).", "Together these used 5.4 vCPU-minutes."]}}